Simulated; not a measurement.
{"step": "Al(CH3CH(CH2)CH3)(Me-amd)* → Al(CH3CH(CH2)CH3)* + Me-amd*", "abbreviations": {"CH3CH(CH2)CH3": "isobutyl, C4H9", "Me-amd": "N,N'-dimethylacetamidinate, C4H9N2"}, "face": "CoAl(110)", "about": "Part of a network of reactions for the thermal atomic layer deposition of CoAl on itself. The slab was cut from the crystal at rev-vdW-DF2's lattice (a = 2.839 Å), and is 6.2 Å thick, with its lowest 50% of atoms held and Al and Co outermost. It's the face that NiAl and RhAl have lowest in rev-vdW-DF2, and its surface energy is 5% above that of CoAl's own lowest, (210), at the middle of the film's range of chemical potentials. In rev-vdW-DF2's tests of this slab with Cl, CO and an adatom, a finer k-mesh than the energies' moved an energy of adsorption by up to 0.02 eV (0.8%), a wider cell (where the site was the same) by 0.006 eV (0.3%), and more held layers by 0.04 eV (1.9%), where the percentages are of those energies' mean size. The clean slab has no moment in rev-vdW-DF2, but r²SCAN+rVV10 has a magnetic state that is 41 meV an atom lower, which isn't used.", "method": "Plane-wave PAW DFT in our DFT code. rev-vdW-DF2 made the structures and vibrations, from starts that learned potentials proposed, and r²SCAN+rVV10, optB88-vdW and RPBE are single points on those structures. optB88-vdW is close kin to rev-vdW-DF2, so their agreement shows little, and RPBE has no dispersion, so it binds large fragments too weakly. A star marks what is adsorbed. Each fragment is alone in its cell on a clean face, where a film that grows is crowded and rough. Energies are electronic, with no zero-point energy unless they say so. The slab is Al56Co56, with its lowest 56 atoms held, in a cell of 1.60 nm² by 25 Å, with a dipole correction. Its k-mesh is 2×2 shifted for structures and 2×2 shifted for energies, which are extrapolated from a Gaussian smearing of 0.2 eV. Each energy had a search for lower electronic states. rev-vdW-DF2's also tested for a magnet, and the other methods have spin only where it found one. Wavenumbers are with the slab held still, so by the reduced mass the stretch of a bond to one of its atoms is too low, by up to about half where that atom is much the lighter. Reactants and products are each at their lowest found, and apart, from runs that aren't among those timed here. Atoms count as bonded within 1.22 times the sum of their covalent radii plus 0.1 Å, and hollows of different stacking aren't told apart.", "search": "The learned potential PET-MAD began 32 scans, and refined the lowest, which it also tried at 24 other places. Another learned potential climbed from 32 copies of the lowest tops. DFT tried 3 of the lowest paths, and a lower one may exist. Moves between sites and conformers are taken to be faster than the step. One calculator jumped between all these structures, which is the likely cause of any warning on its trajectory's energy.", "known_errors": ["Against 15 barriers of small molecules on Ru, Rh, Ir and NiAl, derived from measurements (three are those of functionals that match molecular beams, one of them RPBE), the mean absolute error was 0.41 eV (46% of the mean size) in rev-vdW-DF2, 0.50 (55%) in r²SCAN+rVV10, 0.35 (39%) in optB88-vdW and 0.16 (18%) in RPBE. On average rev-vdW-DF2 put the 7 from the gas 0.56 eV (77%) too low, the 5 splittings on the surface 0.29 eV (31%) too low and the 3 recombinations 0.28 eV (22%) too high. In rev-vdW-DF2, 29 differences between them of over 0.2 eV (0.87 on average) were 58% off, and 86% had the right sign. So rev-vdW-DF2 missed our pass mark (0.2 eV and 25%, with differences under 50% off and 85% right in sign). RPBE met it. Trends between faces are barely tested. No measured case had a halogen, a precursor or a large ligand, or was on Mo or a silicide.", "In all 26 whole reactions that were checked against tabulated enthalpies (of metal halides, carbonyls and RuO₄), all four methods put the way from the gaseous precursor to the film too far uphill, by a mean 1.6 to 1.9 eV a molecule (47% to 57% of the mean size). Their spread doesn't show this error, and how it's shared among the steps is unknown.", "A random 162 steps were searched again on PET-MAD alone, about three times as hard and from another seed. In rev-vdW-DF2 its top was over 0.1 eV lower (about 14% of a typical barrier) in 24, and that much higher in 11. Only 10 of the lower ones were converged saddles that lead to the products, and those were at most 0.5 eV lower.", "As a test of the program alone, VASP made r²SCAN+rVV10 single points on the same structures for 1099 steps of smaller fragments without spin. Its barriers differed from our DFT code's by a mean 0.004 eV (0.6% of their mean size), and by at most 0.03."], "outcome": "The top is a saddle that was converged on DFT's forces, with a negative curvature along its mode. DFT relaxations from its two sides gave the structures before and after it. Those could stop at 0.05 eV/Å, so either may be a shelf and no true minimum.", "top_above_the_reactants_eV": {"rev-vdW-DF2": 0.2, "r²SCAN+rVV10": 0.18, "optB88-vdW": 0.26, "RPBE": 0.35, "range": "0.17 eV, 69% of their mean size (0.08 eV without RPBE)"}, "reaction_energy_eV": {"rev-vdW-DF2": -0.13, "r²SCAN+rVV10": -0.24, "optB88-vdW": -0.01, "RPBE": -0.19, "range": "0.23 eV, 161% of their mean size (0.23 eV without RPBE)", "signs": "too near zero to tell"}, "rates": {"about": "By transition-state theory, at kT/h over the highest in free energy of the top and the two sides, with no tunnelling, diffusion or count of equivalent paths. Where two fragments meet, a constant is per site, and is to be multiplied by both coverages. The adsorbate's atoms vibrate harmonically on a rigid slab, with imaginary modes and those under 50 cm⁻¹ raised to that, which understates the entropy of what is loosely bound.", "°C": [200, 300, 400], "forward": {"rev-vdW-DF2_zero_point_change_to_the_top_eV": 0.0, "rev-vdW-DF2_prefactor_over_the_top_at_300_°C_per_s": "4.9e+11", "log10_rate_constant_per_s": {"rev-vdW-DF2": [9.5, 9.9, 10.1], "r²SCAN+rVV10": [9.8, 10.1, 10.3], "optB88-vdW": [8.9, 9.4, 9.7], "RPBE": [8.0, 8.6, 9.1], "range": [1.8, 1.5, 1.2], "range_without_RPBE": [0.9, 0.7, 0.6]}}, "backward": {"rev-vdW-DF2_zero_point_change_to_the_top_eV": -0.01, "rev-vdW-DF2_prefactor_over_the_top_at_300_°C_per_s": "6.1e+11", "log10_rate_constant_per_s": {"rev-vdW-DF2": [8.4, 9.0, 9.4], "r²SCAN+rVV10": [7.4, 8.2, 8.7], "optB88-vdW": [9.0, 9.5, 9.8], "RPBE": [6.2, 7.2, 7.9], "range": [2.8, 2.3, 1.9], "range_without_RPBE": [1.6, 1.3, 1.1]}}}, "in_rev-vdW-DF2": {"apart": {"Al(CH3CH(CH2)CH3)(Me-amd)*": "Al to 2 Al and 2 Co; N to 1 Co", "Al(CH3CH(CH2)CH3)*": "Al to 2 Al and 2 Co", "Me-amd*": "N to 1 Co (×2)"}, "along_the_path": {"before": {"eV_against_the_top_on_the_structures_mesh": -0.05, "parting_Al1–N25_Å": 2.14, "bonded": "Al to 2 Al and 2 Co; N to 1 Co; N to 1 Al"}, "top": {"eV_against_the_top_on_the_structures_mesh": 0.0, "parting_Al1–N25_Å": 2.62, "bonded": "Al to 2 Al and 2 Co; N to 1 Co; N to 1 Al"}, "after": {"eV_against_the_top_on_the_structures_mesh": -0.4, "parting_Al1–N25_Å": 4.17, "bonded": "Al to 2 Al and 2 Co; N to 1 Co (×2)"}}, "at_the_top": {"bonds_to_the_slab_Å": {"Al1–Co(s)": [2.33, 2.45], "Al1–Al(s)": [2.68, 2.78], "N19–Co(s)": [1.97], "N25–Al(s)": [2.05]}, "own_bonds_Å": {"Al1–C2": 1.98, "C2–C5": 1.54, "C5–C7": 1.53, "C5–C11": 1.53, "C15–N19": 1.47, "N19–C20": 1.33, "C20–C21": 1.51, "C20–N25": 1.36, "N25–C26": 1.47}, "bader_charge_e": 0.2, "bader_charges_e": {"Al1": 1.65, "C2": -0.67, "C5": 0.08, "C7": 0.03, "C11": 0.01, "C15": 0.3, "N19": -1.12, "C20": 0.98, "C21": 0.01, "N25": -1.35, "C26": 0.29}, "work_function_eV": {"clean": 5.01, "with_it": 4.1}, "d_band_centre_of_the_bonded_atoms_when_clean_eV": -0.72, "largest_move_of_a_slab_atom_Å": 0.16, "wavenumbers_cm-1": "50i 36 40 67 76 91 105 108 127 147 177 185 200 209 224 241 250 252 264 276 312 358 370 383 421 446 524 547 613 623 646 797 799 899 929 936 942 985 999 1016 1038 1063 1084 1086 1111 1128 1138 1153 1179 1300 1306 1332 1343 1348 1358 1362 1383 1394 1402 1411 1424 1427 1429 1437 1447 1450 1451 1456 1490 2749 2862 2900 2905 2906 2908 2924 2942 2955 2965 2966 2978 2984 2986 2993 3000 3005 3080", "structure_Å": "Al1 0.00 0.00 1.77; C2 -0.52 0.29 3.66; H3 0.19 -0.13 4.38; H4 -0.48 1.39 3.81; C5 -1.94 -0.22 3.96; H6 -2.62 0.11 3.15; C7 -2.49 0.36 5.27; H8 -3.51 0.01 5.47; H9 -2.51 1.46 5.23; H10 -1.85 0.06 6.12; C11 -1.98 -1.75 3.99; H12 -1.35 -2.13 4.81; H13 -1.61 -2.18 3.05; H14 -3.00 -2.13 4.15; C15 0.15 -5.02 2.55; H16 -0.66 -5.38 1.87; H17 0.80 -5.88 2.77; H18 -0.35 -4.68 3.47; N19 0.88 -3.94 1.88; C20 1.43 -3.00 2.65; C21 1.66 -3.22 4.12; H22 1.10 -2.50 4.73; H23 2.73 -3.07 4.34; H24 1.40 -4.23 4.44; N25 1.84 -1.84 2.08; C26 2.72 -0.98 2.88; H27 2.83 -0.01 2.37; H28 3.73 -1.42 2.99; H29 2.31 -0.77 3.88; Al(s) -1.09 1.76 -0.08; Al(s) 1.36 -1.59 0.10; Co(s) 1.23 0.89 -0.15; Co(s) -1.03 -0.74 -0.19; Co(s) 1.21 -4.09 -0.06"}}, "notes": ["Whatever has over nine atoms other than H is in a wider cell than the rest. Each energy is taken against its own cell's clean slab."], "run_times": ["a search for a fragment's poses with the learned potential PET-MAD (141 atoms): 1,246 s on 16 vCPUs (AMD EPYC).", "a search for a step's saddles with the learned potential PET-MAD (141 atoms): 2,097 s on 16 vCPUs (AMD EPYC).", "rev-vdW-DF2 search for a saddle and its ends in our DFT code, with the learned potential PET-MAD choosing the steps (141 atoms): 2,063 s on 16 vCPUs (Intel Xeon).", "rev-vdW-DF2 relaxation of a slab in our DFT code (112 atoms): 90 s on 16 vCPUs (AMD EPYC).", "rev-vdW-DF2 single point on a slab in our DFT code, with a search for lower electronic states, 3 runs (112 to 141 atoms): 39 to 2,691 s each on 16 vCPUs (AMD EPYC, Intel Xeon).", "r²SCAN+rVV10 single point on a slab in our DFT code, with a search for lower electronic states, 2 runs (112 to 141 atoms): 190 to 229 s each on 16 vCPUs (AMD EPYC).", "optB88-vdW single point on a slab in our DFT code, with a search for lower electronic states, 2 runs (112 to 141 atoms): 59 to 103 s each on 16 vCPUs (AMD EPYC, Intel Xeon).", "RPBE single point on a slab in our DFT code, with a search for lower electronic states, 2 runs (112 to 141 atoms): 33 to 37 s each on 16 vCPUs (AMD EPYC).", "searches for saddles and their ends with a learned potential, and not DFT (141 atoms): 25 s on one shared H100.", "rev-vdW-DF2 force constants of an adsorbate by finite differences in our DFT code, 5 runs (141 atoms): 816 to 1,355 s each on 16 vCPUs (AMD EPYC, Intel Xeon)."]}